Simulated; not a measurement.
{"material": "amorphous Cu₅₉N₂₅P₁₆", "family": "amorphous metals", "design": {"base": "Cu", "second": "N", "second_percent": 25, "third": "P", "third_percent": 16, "fourth": null, "fourth_percent": 0}, "nominal_atomic_percent": {"Cu": 59.0, "N": 25.0, "P": 16.0}, "method": "One cell of this glass, which learned potentials quenched from the melt and DFT then relaxed. One cell's values scatter about the glass's. Where there is nitrogen, springs keep its atoms from pairing while a cell is hot, so a real melt might lose that nitrogen as gas. So fast a quench leaves more disorder than a real glass has, and the composition may really crystallise or unmix. VASP then calculated the cells in r²SCAN at one k-point, without spin. A cell counts as relaxed if no force is over 0.15 eV/Å. For the moduli, our DFT code relaxed the atoms of this cell further, to a tolerance of 0.01 eV/Å, in r²SCAN at one k-point, at VASP's volume and with spin treated as in VASP. Atoms moved by up to 0.96 Å, so the moduli are of a slightly different structure from the other values'. Our DFT code then relaxed the atoms again under each of six strains, at ±1%. A cell gives no moduli if an atom then moves by over 0.15 Å. One k-point is coarse for a metal, so a finer mesh could move the moduli either way. The moduli are Voigt's averages, an upper bound. Neighbours are counted within the mean of their solid-angle shells (but within 0.4 Å of the sum of their covalent radii for a pair with N, or of B or P with B, Si, P or Ge), and their means are over the atoms. The mean bond length averages each kind of bond's median. The formation energy is from the elements' crystals and molecules, whose runs had their own cutoff and k-meshes, with no correction.", "check_against_measurements": {"summary": "Against measurements on amorphous metals, this method's mean error, and its root-mean-square error in a change, were: density 3% high and 9% (31 cases); Young's modulus 9% low and 17% (58 cases, and 2 with no value). Over amorphous materials of all sorts, they were 1% high and 2% for 50 bond lengths, and 1% high and 13% for 53 coordination numbers. No formation energy or thermal conductivity was compared. Magnetisations were compared almost only for alloys rich in Fe, Co and Ni. The spins start parallel, so a dilute alloy can keep a moment here and really be no ferromagnet, as Co₄₅Y₅₅ did, with 0.12 T. Moduli for which DFT relaxed the atoms under strain, as here, weren't compared with measurements. In those that were, a learned potential proposed how the atoms shift, which relaxes them less fully, and so gives stiffer values. So this record's method is probably further below measured moduli, on average, than that comparison shows.", "properties": {"density": {"bar": "missed, with an error in a change of 9%, against a bar of 5.5% and 80% for predicting no change", "least_change_taken_as_resolved": "10%"}, "Young's modulus": {"bar": "unchecked", "least_change_taken_as_resolved": "22%"}}}, "atoms_in_the_cell": {"Cu": 59, "N": 25, "P": 16}, "density_g_per_cm3": 6.18, "youngs_modulus_gpa": 69.145, "mean_coordination": 8.64, "mean_bond_length_angstrom": 2.506, "formation_energy_ev_per_atom": 0.108, "bulk_modulus_gpa": 95.56, "shear_modulus_gpa": 25.063, "failures": [], "structure_from_the_learned_potential": {"cubic_cell_side_angstrom": 10.801, "positions_angstrom": {"Cu": [[0.24, 2.68, 7.005], [2.891, 1.955, 10.585], [10.282, 8.723, 4.99], [10.129, 5.48, 9.995], [3.747, 7.957, 6.298], [3.79, 6.185, 0.427], [7.89, 8.998, 5.413], [10.641, 2.655, 4.11], [5.463, 5.581, 5.834], [5.566, 10.297, 9.393], [1.446, 8.702, 6.952], [9.165, 10.322, 1.271], [2.47, 6.568, 8.133], [9.029, 7.664, 10.738], [0.595, 4.847, 7.989], [7.726, 8.965, 9.026], [4.1, 0.726, 1.751], [0.078, 7.424, 8.575], [1.475, 0.496, 9.128], [10.137, 9.711, 9.678], [6.193, 7.569, 7.351], [6.33, 3.378, 9.828], [2.376, 2.782, 7.983], [2.398, 2.46, 2.194], [6.245, 6.113, 0.075], [4.238, 1.328, 8.563], [3.377, 9.761, 8.143], [8.092, 0.576, 9.603], [1.401, 6.553, 1.112], [6.637, 0.072, 4.211], [0.856, 6.497, 6.191], [3.075, 8.003, 2.085], [6.513, 3.373, 4.174], [3.901, 3.305, 4.155], [8.735, 1.053, 3.355], [10.027, 0.815, 8.111], [9.921, 0.272, 5.442], [4.64, 3.225, 1.302], [1.263, 8.923, 0.873], [5.653, 2.898, 7.099], [0.117, 10.435, 3.24], [7.857, 0.047, 7.17], [7.723, 5.132, 7.244], [2.163, 4.416, 6.146], [9.792, 9.345, 7.269], [8.184, 5.397, 1.772], [5.072, 9.22, 3.252], [2.171, 4.626, 10.12], [1.272, 0.375, 6.728], [9.966, 4.572, 5.853], [6.657, 0.217, 1.003], [1.051, 5.187, 3.926], [9.051, 3.469, 8.48], [9.226, 7.012, 6.556], [3.58, 8.526, 10.384], [7.941, 5.692, 4.539], [0.493, 2.77, 9.406], [10.492, 7.72, 2.595], [1.749, 8.073, 4.459]], "N": [[7.518, 3.177, 7.024], [5.784, 5.782, 7.657], [10.603, 2.346, 0.501], [3.004, 5.005, 4.47], [3.41, 10.124, 2.858], [6.992, 8.981, 3.689], [0.842, 3.507, 2.78], [6.921, 6.73, 2.105], [4.47, 7.077, 3.263], [6.11, 5.165, 4.104], [3.633, 5.498, 9.292], [3.87, 2.262, 6.87], [5.077, 0.282, 5.523], [5.013, 5.049, 1.553], [2.464, 0.559, 5.203], [7.397, 1.812, 4.589], [6.549, 9.361, 6.944], [0.393, 10.603, 1.295], [6.268, 9.107, 1.219], [8.893, 8.442, 1.679], [8.158, 2.598, 9.986], [9.73, 2.383, 5.689], [0.658, 4.919, 0.462], [8.258, 1.237, 1.483], [9.155, 3.871, 1.491]], "P": [[3.484, 6.562, 4.503], [3.888, 1.453, 5.41], [5.207, 5.162, 9.033], [10.042, 6.454, 4.447], [2.274, 10.244, 3.996], [7.358, 8.355, 2.243], [5.848, 8.378, 10.549], [5.594, 5.937, 2.759], [0.018, 3.8, 1.435], [5.029, 9.93, 6.681], [8.133, 2.042, 6.04], [0.996, 1.12, 0.601], [5.138, 1.517, 10.647], [1.606, 8.968, 9.33], [8.729, 6.657, 8.739], [8.838, 2.462, 0.629]]}}, "structure_relaxed_by_dft": {"cubic_cell_side_angstrom": 10.728, "positions_angstrom": {"Cu": [[0.305, 2.645, 6.94], [2.863, 1.972, 10.563], [10.309, 8.693, 5.025], [10.078, 5.396, 10.006], [3.723, 7.804, 6.207], [3.938, 6.283, 0.297], [7.911, 8.94, 5.396], [10.561, 2.629, 4.121], [5.35, 5.61, 5.742], [5.627, 10.075, 9.134], [1.471, 8.511, 6.948], [9.03, 10.29, 1.292], [2.441, 6.305, 7.903], [9.324, 7.63, 0.114], [0.479, 4.845, 7.901], [7.842, 8.85, 9.136], [4.069, 0.653, 1.716], [0.025, 7.413, 8.644], [1.448, 0.64, 9.026], [10.104, 9.817, 9.708], [6.336, 7.473, 7.236], [6.297, 3.278, 9.703], [2.414, 2.898, 7.974], [2.468, 2.443, 2.247], [6.403, 6.082, 10.647], [4.148, 1.236, 8.531], [3.386, 9.643, 8.03], [7.964, 0.583, 9.598], [1.428, 6.444, 1.098], [6.638, 0.093, 4.224], [0.741, 6.447, 6.14], [3.013, 7.971, 2.036], [6.365, 3.333, 4.199], [3.833, 3.239, 4.191], [8.624, 1.154, 3.355], [9.88, 0.917, 8.088], [9.734, 0.288, 5.435], [4.614, 3.234, 1.155], [1.168, 8.784, 0.768], [5.545, 2.851, 7.06], [0.027, 10.422, 3.244], [7.761, 0.036, 7.188], [7.704, 5.126, 7.139], [2.083, 4.43, 6.054], [9.807, 9.348, 7.303], [8.218, 5.418, 1.758], [4.969, 9.193, 3.256], [2.299, 4.591, 10.096], [1.141, 0.246, 6.664], [9.86, 4.542, 5.774], [6.584, 0.273, 1.089], [1.065, 5.291, 3.749], [8.981, 3.529, 8.439], [9.095, 7.049, 6.614], [3.474, 8.565, 10.325], [7.836, 5.728, 4.535], [0.481, 2.919, 9.365], [10.461, 7.586, 2.549], [1.709, 7.872, 4.273]], "N": [[7.409, 3.197, 7.032], [5.795, 5.712, 7.544], [10.561, 2.279, 0.552], [2.952, 4.947, 4.376], [3.287, 10.031, 2.818], [6.9, 8.948, 3.711], [0.879, 3.446, 2.808], [6.918, 6.703, 2.147], [4.428, 7.005, 3.148], [6.03, 5.121, 4.037], [3.65, 5.405, 9.11], [3.792, 2.134, 6.855], [4.977, 0.211, 5.417], [5.046, 5.019, 1.441], [2.394, 0.44, 5.187], [7.304, 1.826, 4.635], [6.503, 9.3, 6.845], [0.376, 10.481, 1.317], [6.218, 9.061, 1.241], [8.835, 8.44, 1.783], [8.164, 2.605, 9.925], [9.614, 2.462, 5.69], [0.777, 4.772, 0.448], [8.195, 1.293, 1.498], [9.175, 3.889, 1.464]], "P": [[3.485, 6.479, 4.389], [3.789, 1.375, 5.366], [5.217, 5.091, 8.906], [9.922, 6.464, 4.454], [2.154, 10.115, 3.95], [7.287, 8.314, 2.283], [5.723, 8.304, 10.541], [5.568, 5.884, 2.671], [0.093, 3.714, 1.448], [4.968, 9.747, 6.522], [8.048, 2.033, 6.096], [0.958, 1.013, 0.519], [5.098, 1.458, 10.536], [1.552, 9.07, 9.187], [8.603, 6.583, 8.851], [8.827, 2.482, 0.639]]}}, "run_times": ["tight r²SCAN relaxation in our DFT code, 6 runs (100 atoms): 40 to 68 s each on 16 vCPUs (AMD EPYC).", "r²SCAN relaxations in our DFT code at a strain of each sign, 17 runs (100 atoms): 41 to 232 s each on 16 vCPUs (AMD EPYC, Intel Xeon)."]}